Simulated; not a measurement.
{"formula": "Ti4WMn5", "space_group": "P4/mmm", "property": "magnetic ground state among collinear orders", "method": {"name": "r²SCAN", "program": "dft", "known_error": "On metals of V to Ni other than oxides and halides in our tests, it told rightly whether a magnet has a net moment or is an antiferromagnet in 82 of 96, made strong magnets' net moments 14% too large on average, and gave moments to 13 of 22 that have no magnetic order. Its competing phases and elements may have used any of our builds. Put on one zero, their energies agreed within 0.13 meV per atom in nine of ten, but about one magnetic run in fifty ended in another state."}, "notes": ["The moments are spins alone, and a site's is that within a sphere whose radius is about 0.4 of its atom's shortest bond.", "A label such as Ti1 counts that element's sites, in the structure's order.", "The values with spin–orbit coupling rest on a further run, with no atom moved and the spins started along c. All the others leave it out.", "Plain r²SCAN's moments in the antiferromagnetic metals that we tested were about right where the measured ones are large, but 1 to 2 μB too high where those are about 2 μB or less. Plain r²SCAN also gives moments, small or large, to many metals that have no magnetic order."], "caution": "Some of these results are doubtful; see the notes after them.", "structure": {"cell": {"a": 2.985, "c": 15.028}, "sites": [["Ti", "2g", 0, 0, 0.1975], ["Ti", "2g", 0, 0, 0.3961], ["W", "1a", 0, 0, 0], ["Mn", "1d", 0.5, 0.5, 0.5], ["Mn", "2h", 0.5, 0.5, 0.0963], ["Mn", "2h", 0.5, 0.5, 0.2985]], "relaxed_in": "r²SCAN", "starting_structure": "a calculated one from the Alexandria database"}, "values": {"magnetic_order": "antiferromagnetic", "kind_of_order_is_decided_in_this_method": false, "net_moment_μB_per_formula_unit": 0.0, "site_moments_μB": {"Ti1": [0.38, -0.38], "Ti2": [0.71, -0.71], "Mn1": [2.23, -2.23], "Mn2": [0.16, -0.16], "Mn3": [1.55, -1.55]}, "with_spin_orbit": {"sizes_of_spin_moments_μB": {"Ti": {"from": 0.38, "to": 0.71}, "Mn": {"from": 0.15, "to": 2.2}}}, "without_it_on_the_same_k_points": {"sizes_of_spin_moments_μB": {"Ti": {"from": 0.38, "to": 0.72}, "Mn": {"from": 0.15, "to": 2.21}}}, "list_of_orders": [{"order": "the ground state's order (spins opposed in none of the Mn1–Mn1 pairs at 2.99 Å, none of the Mn1–Mn3 pairs at 3.03 Å and all of the Mn3–Mn3 pairs at 8.95 Å)", "energy_meV_per_magnetic_atom": -0.7}, {"order": "parallel spins on Mn1 and Mn3 with Ti2 opposed", "energy_meV_per_magnetic_atom": 0}, {"order": "spins opposed in none of the Mn1–Mn1 pairs at 2.99 Å, half of the Mn1–Mn3 pairs at 3.03 Å and all of the Mn3–Mn3 pairs at 8.95 Å", "energy_meV_per_magnetic_atom": 40}, {"order": "spins opposed in all of the Mn1–Mn1 pairs at 2.99 Å, none of the Mn1–Mn3 pairs at 3.03 Å and none of the Mn3–Mn3 pairs at 8.95 Å (0.4 to 2.3 μB on Mn)", "energy_meV_per_magnetic_atom": 133}]}, "ground_state": {"method": "r²SCAN", "program": "dft", "energy_above_hull_meV_per_atom": 34}, "notes_on_the_results": {"notes": ["By their coarse meshes of k-points, the list's energies can be several meV off.", "The magnetic order is undecided, since the lowest states are too close to rank with confidence. One of them has a net moment of 2.5 μB per formula unit, and the values are for another. Spins are parallel out to 8.95 Å, and opposed in all of the Mn3–Mn3 pairs at 8.97 Å and in none at 9.01 Å. That leaves out the Mn atoms with smaller moments. The spins form (001) layers 3.0 to 9.0 Å apart, three up and three down.", "This is the lowest state found from 38 collinear starts. The list's distances and energies, per magnetic atom, are from rougher runs with fewer k-points, on the structure relaxed from parallel spins. With the two compared states relaxed and with the full k-points, this state lies 2.4 meV per magnetic atom below the state whose large Mn spins are parallel. The list leaves out further states, from +59 up. The atoms that count as magnetic here are 3/5 of the Mn."]}}